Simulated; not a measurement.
{"formula": "TlHgGaF6", "space_group": "P312", "property": "point defect", "of": {"defect": "F vacancy"}, "method": {"name": "r²SCAN supercell at one k-point, searched from several starting structures in PBEsol, corrected for its size, and set against HSE06's band edges", "program": "VASP 6.6.1, with our DFT code for the band edges and the permittivity, and pydefect 0.10.1 for the correction", "known_error": "Seven anion vacancies' levels were 0.6 eV from measured ones on average; formation energies were 0.5 eV off for Schottky and Frenkel pairs, nearly all in halides, and a like calculation of neutral oxygen vacancies was 0.8 eV off."}, "notes": ["Charges from +1 to −1 were calculated, in a supercell of 54 atoms whose images lie 9.9 Å apart. There, at one mean-value k-point, away from Γ, VASP relaxed eight defect structures with PBEsol, and then, with r²SCAN, the best at each charge that the defect held. A relaxation stops, often at its first step in the second functional, once it is predicted to gain under 4 meV more in the first or 8 meV in the second, and that gain is counted. One that runs out of steps may have up to 50 meV left. The size correction (after Kumagai and Oba) uses a static permittivity of 8.3 to 15.1 by axis.", "Only the nearest neighbours are listed, so longer bonds may be left out. In such a compound of Tl, HSE06's gap may be too wide as well as too narrow, and the levels' depths err with it. The edges' error also passes into the formation energies of charged states, and of those with a shallow or localised carrier.", "The remaining notes are on the crystal's structure and ground state.", "Without spin–orbit coupling, the gap in r²SCAN of a halide of Tl or Pb is typically about 10% too narrow."], "caution": "Some of these results are doubtful; see the notes after them.", "structure": {"cell": {"a": 5.726, "c": 5.65}, "sites": [["Tl", "1a", 0, 0, 0], ["Hg", "1d", "1/3", "2/3", 0.5], ["Ga", "1f", "2/3", "1/3", 0.5], ["F", "6l", 0.4016, 0.0525, 0.6914]], "relaxed_in": "r²SCAN", "starting_structure": "a calculated one from the Alexandria database"}, "values": {"host_band_gap_eV": 3.89, "stable_charges": [1], "further_charges_may_be_stable": true, "transition_levels": [], "formation_energy_with_fermi_level_at_valence_band_top_eV": {"+1": -0.72}, "formation_energy_with_fermi_level_in_mid_gap_eV": 1.23, "growth_for_these_energies": {"favours_the_defect": "most", "chemical_potentials_from_elements_at_0_K_eV": {"F": -2.13}, "in_equilibrium_with": ["the phases into which the crystal would decompose, in its place", "solid HgF₂ from the Materials Project", "solid HgF from the Materials Project"]}, "opposite_growth": {"chemical_potentials_from_elements_at_0_K_eV": {"F": -1.92}, "in_equilibrium_with": ["the phases into which the crystal would decompose, in its place", "solid TlGaF₄ (structure by analogy)", "solid GaF₃ from the Materials Project", "solid Tl₂F₅ (structure by analogy)"], "adds_to_formation_energy_eV": 0.21}}, "ground_state": {"method": "r²SCAN", "program": "our DFT code", "energy_above_hull_meV_per_atom": 36, "magnetic_order": "none"}, "notes_on_the_results": {"notes": ["Aligned by the mean electrostatic potential, HSE06's valence-band top lies 0.43 eV below r²SCAN's, and its conduction-band bottom 0.48 eV above r²SCAN's, whose gap is 2.99 eV with the supercell's settings. These values leave out spin–orbit coupling, which narrows the ground state's gap by 0.03 eV. Unless it is said below, a deep level stays put while those edges move, so its depth changes by that edge's shift.", "At a charge of +1, its nearest Ga (at first 1.90 Å away) moves about 0.35 Å outwards, and its nearest Hg (at first 2.31 Å away) moves about 0.3 Å outwards. At a charge of −1, one Hg atom nearby moves 1.2 Å towards the site, and then has 4 F at 2.49 to 2.99 Å and 1 Ga at 2.64 Å.", "These energies put the crystal 36 meV per atom above its competing phases of other formulas, so it is taken as level with them, which narrows the chemical potentials' range or fixes them.", "The following capture's numbers are only for information, and aren't settled, since the energy of one of its two charges isn't. At a charge of −1 the defect can capture a hole from the valence-band top, which frees 2.07 eV. The atoms then move, by 10.5 amu^½ Å in mass-weighted distance, and give 1.38 eV to phonons, so the emission peaks at 0.69 eV. Of that relaxation, 0.48 eV is the correction for the cell's size, mostly for the ions' polarisation beyond it. The motion and its forces are only those within the cell. By the forces that set off that motion, the phonons' mean energy is 22 meV, and so the Huang–Rhys factor is 63. That makes the band 0.41 eV wide at half its height in the cold, and 0.65 eV at 300 K. The two states' parabolas cross 0.09 eV up, which is the classical barrier to capture without light. Any error in HSE06's gap passes into these energies. This capture is at the level (0/−1), 2.07 eV above the valence-band top and 1.82 eV below the conduction-band bottom. That isn't among the levels above, since the state at a charge of 0 misses being stable by 0.21 eV where it comes nearest. In that state, with one unpaired electron and 59% of the atoms' spin on one Hg, its nearest Ga (at first 1.90 Å away) moves about 0.3 Å outwards, and its nearest Hg (at first 2.31 Å away) moves about 0.55 Å inwards.", "At a charge of −1, but for the move of the conduction-band bottom to HSE06's, electrons are bound hardly more deeply than in the perfect crystal, if at all, and may lie on the host. So that charge isn't counted. Whether a charge more negative than +1 is stable isn't known, since that turns on an energy that this method can't give.", "These numbers aren't settled, and are only for information. With the Fermi level at the valence-band top, the formation energy came out at 1.77 eV at a charge of 0 and 3.85 eV at −1. Counted from the valence-band top, the runs put the level (+1/−1) at 2.28 eV.", "F₂ is taken as no richer than at 1000 K and 1 bar, and all else is at 0 K. With the Fermi level less than 0.72 eV above the valence-band top its energy is below zero, so it would form until it had pushed the Fermi level back."]}, "run_times": {"this_property": ["Our DFT code, r²SCAN single point (9 atoms, 7×7×7 k-mesh): 8 s on 4 vCPUs (AMD EPYC).", "Our DFT code, HSE06 single point with band energies (9 atoms, 4×4×4 k-mesh, bands at 1 k-point): 15 s on 16 vCPUs (AMD EPYC).", "Our DFT code, r²SCAN single point with band energies (9 atoms, 5×5×5 k-mesh, bands at 4 k-points): 5 s on 4 vCPUs (AMD EPYC).", "Our DFT code, r²SCAN DFPT Γ-point phonons, permittivity and Born charges with their ground state (9 atoms, 4×4×4 k-mesh, further k-points of its own for the field's response): 11 s on 16 vCPUs (AMD EPYC).", "pydefect, finite-size charge corrections, 8 runs: 2 to 3 s each on 4 vCPUs (AMD EPYC), summing to 20 s.", "Its runs, timed or not, include those on the perfect crystal, and any on an element, but not those behind its hull of competing phases."]}}